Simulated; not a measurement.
{"formula": "C", "space_group": "Fd-3m", "property": "a dopant's or impurity's charge states, levels and formation energy", "of": {"defect": "Sn on C's site"}, "series": ["Guests on C's site in C (Fd-3m)", "Sn on C's site in different crystals"], "results": {"r²SCAN": {"method": {"name": "r²SCAN supercell at one k-point, searched from several starting structures in PBEsol, corrected for its size, and set against HSE06's band edges, with the energies of the states that are stable or nearly so from a larger supercell of 280 atoms", "program": "VASP 6.6.1 for the supercells and the alignment of the band edges, and our DFT code for the host's permittivities, gap in HSE06 and competing phases, with our own scripts for the search, the relaxations and the size correction", "known_error": "As it's run here, against 16 measured levels of s and p elements on a site (12 in Si or Ge), this method was 0.09 eV off on average, or 7% of the gap (34% at worst), where guessing mid-gap is 31% off. That passed our mark. It gave no value for 2 more. The tests of the method as it's run here weren't blind: the calculation, and our rules for which values count, were refined after results on those cases had been seen, though nothing was fitted to them. Formation energies were checked only for 8 interstitial 3d metals in Si, and were 0.43 eV (16%) from measured ones on average, and mostly too low.", "formation_energies": "They are VASP's, all lowered by 0.09 eV, which is our DFT code's difference from it on single points at a charge of 0, each with its own elements. That is because VASP's PAW files here are lighter."}, "values": {"host_band_gap_in_HSE06_eV": 5.3, "stable_charges": [0], "further_charges_may_be_stable": true, "transition_levels": [], "formation_energy_with_fermi_level_at_valence_band_top_eV": {"0": 13.85}, "formation_energy_with_fermi_level_in_mid_gap_eV": 13.85, "growth_for_these_energies": {"favours_the_defect": "most", "chemical_potentials_from_elements_at_0_K_eV": {"Sn": 0.0, "C": 0.12}, "in_equilibrium_with": ["elemental Sn"]}}, "bader_charges": {"method": "Bader's partition of r²SCAN's density in our DFT code, on VASP's structures and spins, in units of e. They are usually much smaller than formal charges.", "by_the_cell's_charge": {"+1": {"guest": 1.8, "atom_that_it_replaces": 0.0, "nearest_neighbours": [{"element": "C", "count": 4, "mean_charge": -0.42, "in_the_perfect_crystal": 0.0}]}, "0": {"guest": 1.78, "atom_that_it_replaces": 0.0, "nearest_neighbours": [{"element": "C", "count": 4, "mean_charge": -0.43, "in_the_perfect_crystal": 0.0}]}}}, "second_code": {"method": "Our DFT code repeated the stable states in r²SCAN as single points on VASP's structures and spins, with its own PAW files and its own energies of the elements. It then searched each for a lower electronic state, with the spin free and the atoms held. The structures, the band edges, any change in a larger supercell and any hydrogen-like estimate are taken from the first calculation, so those aren't checked.", "formation_energy_from_the_elements_in_mid_gap": {"VASP_eV": 13.82, "dft_eV": 13.74, "difference_as_percent": -0.6}, "search_by_charge": {"+1": "It found no state more than 0.05 eV lower.", "0": "It found no state more than 0.05 eV lower."}}}, "HSE06": {"method": {"name": "HSE06 supercell at one k-point, with the atoms relaxed from where r²SCAN left them after a search in PBEsol, and corrected for its size, with r²SCAN's changes of energy in a larger supercell of 280 atoms", "program": "Our DFT code, after the semilocal runs in VASP 6.6.1, with our own scripts for the search, the relaxations and the size correction", "known_error": "As it's run here, against 18 measured levels of s and p elements on a site (13 in Si or Ge), this method was 0.08 eV off on average, or 9% of the gap (36% at worst), and mostly too high, where guessing mid-gap is 32% off. That passed our mark. The tests of the method as it's run here weren't blind: the calculation, and our rules for which values count, were refined after results on those cases had been seen, though nothing was fitted to them."}, "values": {"host_band_gap_eV": 5.3, "stable_charges": [1, 0], "transition_levels": [{"charges": "+1/0", "above_valence_band_eV": 0.19, "below_conduction_band_eV": 5.11}], "capture_of_a_carrier": {"charge_before": 1, "captures": "electron", "zero_phonon_line_eV": 5.11, "relaxation_energy_eV": 0.16, "mean_phonon_energy_meV": 149, "huang_rhys_factor": 1.1, "classical_barrier_to_nonradiative_capture_eV": 37.14, "emission_peak_if_radiative_eV": 4.94, "emission_width_at_300_K_eV": 0.37}}}, "DD-RSH-CAM": {"method": {"name": "DD-RSH-CAM supercell at one k-point, with the atoms relaxed from where r²SCAN left them after a search in PBEsol, and corrected for its size, with r²SCAN's changes of energy in a larger supercell of 280 atoms", "program": "Our DFT code, after the semilocal runs in VASP 6.6.1, with our own scripts for the search, the relaxations and the size correction", "known_error": "As it's run here, against 16 measured levels of s and p elements on a site (13 in Si or Ge), this method was 0.10 eV off on average, or 10% of the gap (42% at worst), and mostly too high, where guessing mid-gap is 31% off. That passed our mark. It gave no value for 2 more. The tests of the method as it's run here weren't blind: the calculation, and our rules for which values count, were refined after results on those cases had been seen, though nothing was fitted to them."}, "values": {"host_band_gap_eV": 5.56, "stable_charges": [1, 0], "transition_levels": [{"charges": "+1/0", "above_valence_band_eV": 0.39, "below_conduction_band_eV": 5.17}], "capture_of_a_carrier": {"charge_before": 1, "captures": "electron", "zero_phonon_line_eV": 5.17, "relaxation_energy_eV": 0.18, "mean_phonon_energy_meV": 149, "huang_rhys_factor": 1.2, "classical_barrier_to_nonradiative_capture_eV": 35.48, "emission_peak_if_radiative_eV": 4.99, "emission_width_at_300_K_eV": 0.38}}}}, "agreement": "The functionals r²SCAN, HSE06 and DD-RSH-CAM disagree on whether this defect can turn positive (a donor level): in r²SCAN it is stable at a charge of 0; in HSE06 and DD-RSH-CAM at +1 and 0. A level counts here however deep it is, and needn't dope the crystal. In r²SCAN a state at a disputed charge isn't counted, so that difference may not be real. Further charges may be stable in r²SCAN. The one level that can be compared is (+1/0): HSE06 and DD-RSH-CAM put it 4% and 7% of the way up their gaps, and differ by 3% of the gap. These results aren't independent: the hybrids start from r²SCAN's structures and spins, or from each other's, and try no other charge, and r²SCAN takes HSE06's band edges.", "formation_energy_from_the_elements_in_mid_gap": {"about": "The guest comes from its element at 0 K, and any atom that it replaces returns to its own, so no compound limits their chemical potentials. The Fermi level is in the middle of HSE06's gap, and each method has its own lowest charge there. The elements have r²SCAN's structures and magnetic orders in each method, but for weak moments and moves worth under 0.05 eV, and any change that r²SCAN found in a larger supercell is added in each. Unless it's noted otherwise, the r²SCAN and rev-vdW-DF2 values are VASP's, shifted by our DFT code's difference from it on single points in r²SCAN. The HSE06 value comes from the same code and supercells as its levels, with no dispersion forces. The rev-vdW-DF2 value comes from single points in VASP on r²SCAN's structures and spins, at each charge within 0.5 eV of the lowest in r²SCAN. HSE06's and rev-vdW-DF2's formation energies haven't been checked against measurements.", "r²SCAN": {"program": "VASP, shifted towards our DFT code", "charge": 0, "energy_eV": 13.74}, "HSE06": {"program": "our DFT code", "charge": 0, "energy_eV": 13.45, "by_charge_with_fermi_level_at_valence_band_top_eV": {"+1": 13.26, "0": 13.45}}, "rev-vdW-DF2": {"program": "VASP, shifted towards our DFT code", "charge": 0, "energy_eV": 13.45}, "agreement": {"on_the_sign": "they agree", "spread_eV": 0.29, "spread_as_percent_of_the_mean_size": 2}}, "explaining_quantities": {"about": "These are for the first supercell, and the charges that came out stable, except those whose energy is only an estimate. Each functional relaxes from the last one's structure, and stops once it's predicted to gain under 8 meV more (16 in r²SCAN, after its first step), so distances may be a few hundredths of an Å off its own minimum, or still the last one's. One k-point can split bonds that should be equal, by as much as 6% for a soft centre in a narrow gap, and so a splitting of that size doesn't show a real distortion. A guest's move off its site may be false too. Orbitals are Kohn–Sham ones at the supercell's one k-point, which misses the band edges, and count from that functional's own valence-band top with no correction for the cell's charge, so they aren't transition levels. The nearest atoms needn't all be bonded.", "host_band_edges_on_r²SCAN's_structure_with_the_mean_potentials_aligned": {"r²SCAN": {"valence_band_top_eV": 0.0, "conduction_band_bottom_eV": 4.33}, "HSE06": {"valence_band_top_eV": -0.6, "conduction_band_bottom_eV": 4.7}}, "host_static_permittivity_in_r²SCAN_principal_values": [5.8, 5.8, 5.8], "r²SCAN": {"moments_and_shares": "within VASP's atomic spheres", "nearest_atoms_of_the_replaced_atom_Å": {"C": [1.54, 1.54, 1.54, 1.54]}, "by_charge": {"+1": {"is_settled": false, "nearest_atoms_Å": {"C": [1.87, 1.87, 1.89, 1.89]}, "guest_off_its_site_Å": 0.01, "largest_move_of_a_host_atom_Å": 0.34, "the_cell's_moment_μB": 1, "moment_on_the_guest_μB": 0.11, "highest_filled_orbital": {"eV": 0.02, "percent_on_the_guest": 10}, "lowest_empty_orbital": {"eV": 0.3, "percent_on_the_guest": 16}}, "0": {"nearest_atoms_Å": {"C": [1.87, 1.87, 1.87, 1.87]}, "guest_off_its_site_Å": 0.01, "largest_move_of_a_host_atom_Å": 0.33, "the_cell's_moment_μB": 0, "highest_filled_orbital": {"eV": 0.24, "percent_on_the_guest": 17}, "lowest_empty_orbital": {"eV": 4.92, "percent_on_the_guest": 2}}}}, "HSE06": {"moments_and_shares": "Hirshfeld's and Voronoi's, in our DFT code", "nearest_atoms_of_the_replaced_atom_Å": {"C": [1.54, 1.54, 1.54, 1.54]}, "by_charge": {"+1": {"nearest_atoms_Å": {"C": [1.87, 1.87, 1.9, 1.9]}, "guest_off_its_site_Å": 0.01, "largest_move_of_a_host_atom_Å": 0.35, "the_cell's_moment_μB": 1, "moment_on_the_guest_μB": 0.09, "highest_filled_orbital": {"eV": -0.04, "percent_on_the_guest": 4}, "lowest_empty_orbital": {"eV": 0.78, "percent_on_the_guest": 8}}, "0": {"no_atom_moved_in_this_functional": true, "nearest_atoms_Å": {"C": [1.87, 1.87, 1.87, 1.87]}, "guest_off_its_site_Å": 0.01, "largest_move_of_a_host_atom_Å": 0.33, "the_cell's_moment_μB": 0, "highest_filled_orbital": {"eV": 0.22, "percent_on_the_guest": 7}, "lowest_empty_orbital": {"eV": 5.91, "percent_on_the_guest": 1}}}}, "DD-RSH-CAM": {"moments_and_shares": "Hirshfeld's and Voronoi's, in our DFT code", "nearest_atoms_of_the_replaced_atom_Å": {"C": [1.54, 1.54, 1.54, 1.54]}, "by_charge": {"+1": {"nearest_atoms_Å": {"C": [1.87, 1.87, 1.9, 1.9]}, "guest_off_its_site_Å": 0.01, "largest_move_of_a_host_atom_Å": 0.35, "the_cell's_moment_μB": 1, "moment_on_the_guest_μB": 0.09, "highest_filled_orbital": {"eV": -0.05, "percent_on_the_guest": 4}, "lowest_empty_orbital": {"eV": 1.19, "percent_on_the_guest": 8}}, "0": {"no_atom_moved_in_this_functional": true, "nearest_atoms_Å": {"C": [1.87, 1.87, 1.87, 1.87]}, "guest_off_its_site_Å": 0.01, "largest_move_of_a_host_atom_Å": 0.33, "the_cell's_moment_μB": 0, "highest_filled_orbital": {"eV": 0.22, "percent_on_the_guest": 7}, "lowest_empty_orbital": {"eV": 6.2, "percent_on_the_guest": 1}}}}}, "structure": {"host": {"relaxed_in": "r²SCAN", "relaxed_by": "our DFT code", "origin_choice": 2, "cell": {"a": 3.56}, "sites": [["C", "8a", 0.125, 0.125, 0.125]], "starting_structure": "a measured one from the Crystallography Open Database"}, "defect_in_r²SCAN": {"supercell_vectors_Å": [[7.119, -7.119, 0.0], [7.119, 0.0, 7.119], [0.0, -7.119, 7.119]], "the_16_nearest_atoms_from_the_guest_by_charge_Å": {"+1, not settled": [["C", 1.06, -1.08, 1.09], ["C", 1.06, 1.08, -1.09], ["C", -1.12, 1.08, 1.08], ["C", -1.12, -1.08, -1.08], ["C", -0.02, -1.82, -1.82], ["C", -0.02, 1.82, 1.82], ["C", 1.82, -0.03, 1.83], ["C", 1.82, -1.83, 0.03], ["C", 1.82, 1.83, -0.03], ["C", 1.82, 0.03, -1.84], ["C", 0.01, -1.83, 1.83], ["C", 0.01, 1.83, -1.84], ["C", -1.84, 0.02, 1.83], ["C", -1.84, -1.83, -0.02], ["C", -1.84, 1.83, 0.02], ["C", -1.84, -0.02, -1.83]], "0": [["C", -1.08, 1.08, 1.08], ["C", -1.08, -1.08, -1.08], ["C", 1.08, 1.08, -1.08], ["C", 1.08, -1.08, 1.08], ["C", 1.83, -0.03, 1.83], ["C", 1.83, -1.83, 0.03], ["C", 1.83, 1.83, -0.03], ["C", 1.83, 0.03, -1.83], ["C", 0.02, -1.83, 1.83], ["C", 0.02, 1.83, -1.83], ["C", -0.03, 1.83, 1.83], ["C", -0.03, -1.83, -1.83], ["C", -1.84, 0.02, 1.83], ["C", -1.84, -0.02, -1.83], ["C", -1.84, -1.83, -0.03], ["C", -1.84, 1.83, 0.02]]}}}, "notes": {"on all the methods": ["Charges from +4 to −2 were calculated, in a supercell of 128 atoms whose images lie 10.1 Å apart. There, at one mean-value k-point, away from Γ, VASP relaxed 30 defect structures with PBEsol, and then, with r²SCAN, the best at each charge that the defect held. A relaxation stops, often at its first step in the second functional, once it is predicted to gain under 4 meV more in the first or 8 meV in the second (16 after its first step), and that gain is counted. One that runs out of steps may have up to 50 meV left. The size correction (after Kumagai and Oba) uses a static permittivity of 5.8. Of the structures in PBEsol, 8 began from random distortions, at charges of +1 and 0. Where PBEsol left other forms near the best there, the lowest few were relaxed in r²SCAN too. That stage found no clearly lower state that is counted.", "Only the nearest neighbours are listed, so longer bonds may be left out.", "Every value leaves out spin–orbit coupling, which in r²SCAN hardly changes the host's gap.", "The host was relaxed with its symmetry kept. On a coarser k-mesh that both codes took, VASP's gap with the supercell's PAW files differs from our DFT code's in HSE06 by −0.018 eV (−0.3%), and in DD-RSH-CAM by −0.009 eV (−0.2%).", "DD-RSH-CAM's share of exact exchange comes from the electronic permittivity in r²SCAN, and wasn't made self-consistent. Fitted to the screening in the random-phase approximation on r²SCAN's bands, its inverse range is 1.68 Å⁻¹.", "The search can still miss a lower structure. In 91 settled defects of a random sample, twelve further random starting structures at each charge that they held lowered the least energy at some Fermi level by over 0.1 eV in 11, in r²SCAN's first supercell. The median of those falls was 0.4 eV (17% of the gap), and the largest 1.9 eV. Counting unstable charges too, 27 of 424 states fell by over 0.1 eV. This record's values include no such further random structures.", "To scale any error here, 0.1 eV is 1.9% of this crystal's gap in HSE06. The tests and other runs of ours that the methods' notes cite mostly used earlier builds of the programs."], "on r²SCAN": ["Aligned by the mean electrostatic potential, HSE06's valence-band top lies 0.60 eV below r²SCAN's, and its conduction-band bottom 0.38 eV above r²SCAN's, whose gap is 4.33 eV with the supercell's settings. Unless it is said below, a deep level stays put while those edges move, so its depth changes by that edge's shift.", "With r²SCAN, VASP also relaxed the states that are stable or nearly so in a larger supercell, of 280 atoms whose images lie 12.8 Å apart, and corrected them likewise. That changed their energies by −0.46 eV at 0. One more state was run in that cell, but at a charge of +1, a carrier that was held in the first cell didn't stay localised there by our test, which can be too strict, so its energy is less sure. The results include those changes, while the structures and the relaxation that follows a capture are the first cell's. Any other charge takes the change of the nearest one that was repeated. Counting from the valence-band top, the first cell alone gave (+1/0) at 0.57 eV. Not all of that is settled. A still larger cell might move the formation energy by up to as much again, either way.", "It isn't clear whether one of its orbitals shifts with a band edge from r²SCAN to HSE06, which leaves its donor level (between 4.73 and 5.30 eV below the conduction-band bottom) unsettled.", "At a charge of 0, it has 4 C at 1.87 Å, where C had 4 C at 1.54 Å. At a charge of +1, with one unpaired electron and 39% of the atoms' spin on one Sn and two C, it has 4 C at 1.87 to 1.89 Å, where C had 4 C at 1.54 Å.", "At a charge of +1 the defect can capture an electron from the conduction-band bottom, which frees 4.73 eV. Its luminescence isn't settled, since its level (+1/0) turns on whether one of its orbitals moves with a band edge, which is in doubt, so these numbers are only for information. The atoms then move, by 0.3 amu^½ Å in mass-weighted distance, and give 0.12 eV to phonons, so the emission peaks at 4.61 eV. By the forces that set off that motion, the phonons' mean energy is 150 meV, and so the Huang–Rhys factor is 0.8. That makes the band 0.32 eV wide at half its height in the cold, and 0.32 eV at 300 K. The two states' parabolas cross 43.8 eV up, which is the classical barrier to capture without light. Any error in HSE06's gap passes into these energies.", "The energy at a charge of +1 turns on whether one of its orbitals shifts with a band edge from r²SCAN to HSE06, so neither that nor its levels are settled. Whether a charge more positive than 0 is stable isn't known, since that turns on an energy that this method can't give.", "These numbers aren't settled, and are only for information. With the Fermi level at the valence-band top, the formation energy came out at 17.72 eV at a charge of +4, 15.77 eV at +3, 14.40 eV at +2 and 13.28 eV at +1. Counted from the valence-band top, the runs put the level (+1/0) at 0.57 eV.", "The supercell's shape and volume were held, and the strain around this Sn reaches its images, so the formation energies may be too high or too low.", "HSE06 often makes so wide a gap too narrow, by a few tenths of an eV or, in the widest, by over 2 eV, so levels may lie further from one edge or both than is given, and one just inside the true gap may be missed. The edges' error also passes into the formation energies of charged states, and of those with a shallow or localised carrier.", "The chemical potentials rest on energies at 0 K in r²SCAN, by our DFT code, of the elements, the host and any competing phases, each relaxed within its symmetry and searched for lower magnetic states in small cells. Those phases were picked from lists of known and predicted crystals by earlier calculations and learned potentials' estimates, so one may have been missed. Unmeasured cells that seem to be only the host with a little of the guest weren't counted.", "Carbon's chemical potential is diamond's own, counted from graphite.", "At a charge of 0 the larger supercell changed the energy by far more than is usual, so the two cells may have relaxed to different structures, and the energies and levels there are less sure."], "on HSE06": ["Our DFT code then relaxed the perfect cell and five of the defect's structures in HSE06, on the same lattice. The perfect cell's atoms hardly moved. The valence-band top is the perfect cell's highest level, moved by HSE06's step from its k-point to the true top, and the gap of 5.3 eV is HSE06's by our DFT code.", "At each structure's end our DFT code searched for a lower electronic state, with the net spin free. The atoms were held in that search, so it can miss a state that is lower only once they have moved. At a charge of +2 the state that counts is that search's, with no net spin, and lies 0.15 eV below the state with two unpaired electrons from which the search began, which is part of its gain on relaxing.", "With r²SCAN, VASP also relaxed the states that are stable or nearly so in a larger supercell, of 280 atoms whose images lie 12.8 Å apart, and corrected them likewise. That changed their energies by −0.46 eV at 0. One more state was run in that cell, but at a charge of +1, a carrier that was held in the first cell didn't stay localised there by our test, which can be too strict, so its energy is less sure. HSE06 wasn't run in that cell, and its energies at those charges are given the same changes. Any other charge takes the change of the nearest one that was repeated.", "As the Fermi level rises through the gap, the defect's charge goes from +1 to 0. (+1/0) lies 0.19 eV above the valence-band top and 5.11 eV below the conduction-band bottom. No negative state was found to be stable in the gap.", "Counting from the valence-band top, the study from r²SCAN's energies, in the same gap, has (+1/0) at 0.57 eV. Not all of that study's levels are settled.", "At a charge of 0, it has 4 C at 1.87 Å, where C had 4 C at 1.54 Å. At a charge of +1, with one unpaired electron and 36% of the atoms' spin on two C and one Sn, it has 4 C at 1.87 to 1.90 Å, where C had 4 C at 1.54 Å.", "The defect's own relaxation in HSE06 gained 0.03 eV at +4, 0.02 eV at +3, 0.17 eV at +2, 0.01 eV at +1 and 0.00 eV at 0.", "At a charge of +1 the defect can capture an electron from the conduction-band bottom, which frees 5.11 eV. The atoms then move, by 0.3 amu^½ Å in mass-weighted distance, and give 0.16 eV to phonons, so the emission peaks at 4.94 eV. By the forces that set off that motion, the phonons' mean energy is 149 meV, and so the Huang–Rhys factor is 1.1. That makes the band 0.37 eV wide at half its height in the cold, and 0.37 eV at 300 K. The two states' parabolas cross 37.1 eV up, which is the classical barrier to capture without light. Any error in HSE06's gap passes into these energies. Stiff modes rule the phonons' mean energy, so the Huang–Rhys factor is a lower bound. This hybrid's light, as it's calculated here, wasn't checked against measurement. In r²SCAN a carrier at a charge of +1 didn't stay localised in the larger supercell. The hybrid wasn't run there, so the first cell's small size may be what holds its own, and this capture's numbers are less sure.", "HSE06 often makes so wide a gap too narrow, by a few tenths of an eV or, in the widest, by over 2 eV, so levels may lie further from one edge or both than is given, and one just inside the true gap may be missed.", "At a charge of 0 the larger supercell changed the energy by far more than is usual, so the two cells may have relaxed to different structures, and the energies and levels there are less sure. The capture's numbers may then be far off, since its energy includes that change, and its relaxation is the first cell's."], "on DD-RSH-CAM": ["Our DFT code then relaxed the perfect cell and five of the defect's structures in DD-RSH-CAM, on the same lattice. The perfect cell's atoms hardly moved. The valence-band top is the perfect cell's highest level, moved by DD-RSH-CAM's step from its k-point to the true top, and the gap of 5.6 eV is DD-RSH-CAM's by our DFT code. DD-RSH-CAM's share of exact exchange falls from 100% at short range to 17% at long range, which is the inverse of the crystal's electronic permittivity, and is half way between at 0.3 Å.", "At each structure's end our DFT code searched for a lower electronic state, with the net spin free. The atoms were held in that search, so it can miss a state that is lower only once they have moved. At a charge of +2 the state that counts is that search's, with no net spin, and lies 0.14 eV below the state with two unpaired electrons from which the search began, which is part of its gain on relaxing.", "With r²SCAN, VASP also relaxed the states that are stable or nearly so in a larger supercell, of 280 atoms whose images lie 12.8 Å apart, and corrected them likewise. That changed their energies by −0.46 eV at 0. One more state was run in that cell, but at a charge of +1, a carrier that was held in the first cell didn't stay localised there by our test, which can be too strict, so its energy is less sure. DD-RSH-CAM wasn't run in that cell, and its energies at those charges are given the same changes. Any other charge takes the change of the nearest one that was repeated.", "As the Fermi level rises through the gap, the defect's charge goes from +1 to 0. (+1/0) lies 0.39 eV above the valence-band top and 5.17 eV below the conduction-band bottom. No negative state was found to be stable in the gap.", "Counting from the valence-band top, the study from r²SCAN's energies, in HSE06's gap of 5.3 eV, has (+1/0) at 0.57 eV. That puts (+1/0) 4.73 eV below HSE06's conduction-band bottom. Not all of that study's levels are settled.", "At a charge of 0, it has 4 C at 1.87 Å, where C had 4 C at 1.54 Å. At a charge of +1, with one unpaired electron and 38% of the atoms' spin on two C and one Sn, it has 4 C at 1.87 to 1.90 Å, where C had 4 C at 1.54 Å.", "The defect's own relaxation in DD-RSH-CAM gained 0.04 eV at +4, 0.03 eV at +3, 0.16 eV at +2, 0.01 eV at +1 and 0.00 eV at 0.", "At a charge of +1 the defect can capture an electron from the conduction-band bottom, which frees 5.17 eV. The atoms then move, by 0.3 amu^½ Å in mass-weighted distance, and give 0.18 eV to phonons, so the emission peaks at 4.99 eV. By the forces that set off that motion, the phonons' mean energy is 149 meV, and so the Huang–Rhys factor is 1.2. That makes the band 0.38 eV wide at half its height in the cold, and 0.38 eV at 300 K. The two states' parabolas cross 35.5 eV up, which is the classical barrier to capture without light. Any error in DD-RSH-CAM's gap passes into these energies. Stiff modes rule the phonons' mean energy, so the Huang–Rhys factor is a lower bound. This hybrid's light, as it's calculated here, wasn't checked against measurement. In r²SCAN a carrier at a charge of +1 didn't stay localised in the larger supercell. The hybrid wasn't run there, so the first cell's small size may be what holds its own, and this capture's numbers are less sure.", "At a charge of 0 the larger supercell changed the energy by far more than is usual, so the two cells may have relaxed to different structures, and the energies and levels there are less sure. The capture's numbers may then be far off, since its energy includes that change, and its relaxation is the first cell's."]}, "run_times": ["HSE06 single point, with a search for lower states, in our DFT code, 2 runs (128 atoms): 86 to 159 s each on 8 vCPUs (AMD EPYC).", "HSE06 relaxation, with a search for lower states, in our DFT code, 6 runs (128 atoms): 114 to 908 s each on 8 vCPUs (AMD EPYC).", "HSE06 band edges of the host in our DFT code (2 atoms): 4 s on 16 vCPUs (AMD EPYC).", "DD-RSH-CAM single point, with a search for lower states, in our DFT code, 2 runs (128 atoms): 202 to 269 s each on 8 vCPUs (AMD EPYC, Intel Xeon).", "DD-RSH-CAM relaxation, with a search for lower states, in our DFT code, 6 runs (128 atoms): 118 to 1,192 s each on 8 vCPUs (AMD EPYC, Intel Xeon).", "DD-RSH-CAM band edges of the host in our DFT code (2 atoms): 6 s on 16 vCPUs (AMD EPYC).", "HSE06 single point of a reference in our DFT code, 2 runs (2 to 4 atoms): 16 to 28 s each on 8 vCPUs (AMD EPYC, Intel Xeon).", "r²SCAN single point, with a search for lower states, in our DFT code, 3 runs (128 atoms): 28 to 75 s each on 8 vCPUs (AMD EPYC).", "r²SCAN single point of a reference in our DFT code, 2 runs (2 to 4 atoms): 3 to 4 s each on 8 vCPUs (AMD EPYC)."]}